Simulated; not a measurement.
{"formula": "CaTi(SO4)3", "space_group": "R3c", "property": "lattice thermal conductivity", "of": {"temperature_K": 600}, "method": {"name": "the phonons' Boltzmann equation with three-phonon, four-phonon and isotope scattering, and wave-like tunnelling between branches, on forces from r²SCAN", "program": "The DFT code, phono3py 4.13 and FourPhonon 1.3, with our own scripts for the force constants", "known_error": "In our tests near 300 K, some in PBEsol, crystals that were too anharmonic for this method or had imaginary modes came out at 0.3 to 4 times the measured value."}, "notes": ["The crystal is taken as perfectly ordered, and any mixing of its elements on one kind of site, as in a solid solution, would usually lower the conductivity, and greatly if their masses differ widely.", "An element's sites are numbered in the order in which the structure lists them.", "Wavevectors q are in the reciprocal axes of the conventional cell.", "The remaining notes are on the crystal's structure and ground state.", "The gap in r²SCAN is typically 20 to 30% too narrow, by our tests."], "caution": "Some of these results are doubtful; see the notes after them.", "structure": {"cell": {"a": 8.645, "c": 23.01}, "sites": [["Ca", "6a", 0, 0, -0.0001], ["Ti", "6a", 0, 0, 0.2135], ["S", "18b", 0.0842, 0.3671, 0.282], ["O", "18b", 0.0292, 0.207, 0.5674], ["O", "18b", 0.0299, 0.2696, 0.9712], ["O", "18b", 0.1026, 0.21, 0.2629], ["O", "18b", 0.2201, 0.4518, 0.3302]], "relaxed_in": "r²SCAN", "starting_structure": "a calculated one from the Materials Project"}, "values": {"conductivity_W_per_m_K": null}, "ground_state": {"method": "r²SCAN", "program": "dft", "energy_above_hull_meV_per_atom": 0, "magnetic_order": "none"}, "notes_on_the_results": {"notes": ["The conductivity isn't settled, since the calculation gives its phonons a mean width of 21.8% of their frequencies, counting none as over 100%, which is too wide for the method, whose limit is 8%. That width may be the method's error, since the crystal has stiff bonds, with phonons up to 1349 cm⁻¹, and where such bonds swing, as in a molecular ion, this method can overstate four-phonon scattering. Without four-phonon scattering, whose calculated rates are unsure once they are so high, the mean width would be 4.9%. The fitted force constants give no imaginary phonon.", "The solution itself came to 1.11 W/(m K), as a mean over directions. That and the figures below may be far off, and count as no values. In our tests, crystals that were too anharmonic mostly came out at 0.4 to 0.9 times their measured conductivities, but CuI at 4 times. The force constants were fitted to the forces in 48 randomly displaced supercells, with Born charges found by perturbation theory with r²SCAN.", "By direction, the solution came to 1.09 W/(m K) in the plane of a and b, and 1.16 along c.", "The heat capacity is 2.41 MJ/(m³ K). In displacements as large as classical thermal motion's, the cubic forces are 18% of the harmonic ones. The strongest bonds set that figure, which says little of a loosely held atom. Over all the modes, most of which carry little heat, the phonons' widths are on average 21.8% of their frequencies, and would be 4.9% without four-phonon scattering. Four-phonon collisions make 49% of the scattering of those that carry the heat.", "Half of the heat is carried by phonons below 237 cm⁻¹, and nine tenths below 591, in a spectrum that reaches 1349 and whose widest gap runs from 673 to 893. Half is carried by free paths of over 0.57 nm, in modes that hold 3.1% of the heat capacity. Half is carried by phonons that are faster than 2.5 km/s, and half by those that live longer than 0.26 ps. These medians follow whichever modes still carry the heat, so more scattering can raise them.", "By frequency, in steps of 100 cm⁻¹ from zero, the shares of the heat are 35, 6, 18, 21, 9, 3 and 4%, with 5% above 700. By branch, counted from the lowest at each wavevector, the first 6 carry 16, 12, 4, 0, 0 and 0%, and the other 96 together 67%.", "These are the 8 modes with the largest shares of the heat on this mesh of 225 wavevectors, each with its number of equivalent wavevectors, its frequency, speed and lifetime, and their joint share: branch 1 at q = (0, 1/5, 1/3), ×6, 22 cm⁻¹, 3.1 km/s, 2.7 ps, 5.3%; branch 2 at q = (1/5, 0, 0), ×6, 35 cm⁻¹, 4.8 km/s, 0.55 ps, 3.1%; branch 1 at q = (1/5, 0, 1/3), ×6, 33 cm⁻¹, 5.5 km/s, 0.48 ps, 2.8%; branch 2 at q = (1/5, 0, 1/3), ×6, 42 cm⁻¹, 3.9 km/s, 0.75 ps, 2.3%; branch 1 at q = (0, 0, 1/3), ×2, 21 cm⁻¹, 4.3 km/s, 1.9 ps, 1.4%; branch 2 at q = (0, 0, 1/3), ×2, 21 cm⁻¹, 4.3 km/s, 1.9 ps, 1.4%; branch 1 at q = (0, 1/5, 2/3), ×6, 29 cm⁻¹, 3.4 km/s, 0.82 ps, 1.4%; branch 1 at q = (1/5, 0, 0), ×6, 28 cm⁻¹, 4.0 km/s, 0.29 ps, 1.1%. The modes nearest Γ also stand for the longer waves that the mesh misses, so their shares, and those of the lowest frequencies, depend on the mesh. The four-phonon rates are sampled at random, so the lifetime and share of a mode that is scattered mostly that way can be far off.", "It would be 47% higher without four-phonon scattering, the same with one isotope of each element, and the same by relaxation times. Tunnelling between modes gives 83% of it, or 0.92 W/(m K), which is left out of the shares of the heat above. In grains of 100 nm, whose walls scatter every phonon, it is 1.11 W/(m K), or 100% as much. That includes 0.92 W/(m K) of tunnelling, which was calculated again with the walls' scattering added to the modes' widths. Of the heat in those grains, tunnelling aside, half is carried below 239 cm⁻¹ and nine tenths below 591, and the lowest three branches carry 32%. With tunnelling, the conductivity within such a grain is 1.09 W/(m K) along a, 1.09 along b and 1.15 along c. Tunnelling isn't calculated again for the mean values without four-phonon scattering and with one isotope of each element, but is held at 0.92 W/(m K).", "By the fitted force constants, the lowest optical mode at Γ is 65 cm⁻¹, with 85% of its kinetic energy on O (28% on O2 and 25% on O1); and the lowest mode of the waves that double the cell, at q = (0, 1/2, 1), is 39 cm⁻¹, with 59% of its kinetic energy on O (20% on O1 and 15% on O2), 18% on S and 12% on Ti. Under 40 cm⁻¹ the fit can be off by tens of cm⁻¹, and can hide a weak instability. A mode can be low because its atoms are heavy, so these shares needn't show which atom is held most loosely.", "At 600 K its phonons are strongly damped. Heat then also shifts their frequencies, which is left out, and can change the value by a third or more. The widths and the four-phonon share may be too high, and the conductivity too low, since the crystal has stiff bonds, with phonons up to 1349 cm⁻¹, and where such bonds swing, as in a molecular ion, this method can overstate four-phonon scattering.", "A separate calculation of its harmonic spectrum, by frozen waves, found no imaginary mode at its own wavevectors."]}, "run_times": {"this_property": ["Drawing of randomly displaced supercells: 3 s on 4 vCPUs (AMD EPYC).", "r²SCAN single point, 52 runs: from 9 s (102 atoms, 2 k-points) to 51 s (170 atoms, 4 k-points) on 16 vCPUs, summing to 17 min.", "r²SCAN DFPT permittivity and Born charges with their ground state (34 atoms, 50 k-points, further k-points of its own for the field's response): 23 s on 16 vCPUs (AMD EPYC).", "phono3py and FourPhonon, phonon Boltzmann transport with three-phonon scattering and randomly sampled four-phonon processes, after a fit of force constants to given forces (34 atoms, 225 three-phonon q-points): 8.3 min on 16 vCPUs (Intel Xeon).", "Together these used 6.9 vCPU-hours."]}}